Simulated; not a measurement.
{"formula": "Mo2SeS3", "space_group": "P3m1", "property": "surface energy and band edges", "of": {"face": "(0 0 0 1)", "terminations": ["S, with Mo at 1.53 Å and Se at 3.24 Å beneath it as cut", "S, with Mo at 1.55 Å, S at 3.09 Å and Se at 6.27 Å beneath it as cut"]}, "method": {"name": "r²SCAN+rVV10 on a slab", "program": "dft"}, "notes": ["The cut breaks no bond between nearest neighbours.", "The slab's two sides differ, so its energy and stress are their means, and any pair of numbers is in the order of the terminations.", "The slab is bare and stoichiometric. A learned potential (PET-OMat) chose its cut."], "caution": "Some of these results are doubtful; see the notes after them.", "structure": {"cell": {"a": 3.205, "c": 12.595}, "sites": [["Mo", "1a", 0, 0, 0], ["Mo", "1b", "1/3", "2/3", 0.4899], ["Se", "1a", 0, 0, 0.6252], ["S", "1a", 0, 0, 0.3682], ["S", "1b", "1/3", "2/3", 0.1228], ["S", "1b", "1/3", "2/3", 0.8773]], "relaxed_in": "r²SCAN+rVV10", "starting_structure": "a calculated one from the Materials Project", "slab": {"atoms": 12, "thickness_A": 25.2, "surface_cell": {"a": 3.2, "b": 3.2, "gamma": 120.0}}}, "values": {"mean_surface_energy_J_per_m2": null, "ionisation_energy_eV": null, "electron_affinity_eV": null}, "ground_state": {"method": "r²SCAN+rVV10", "program": "dft", "energy_above_hull_meV_per_atom": 7, "magnetic_order": "none"}, "notes_on_the_results": {"notes": ["As cut, the slab has an electric field inside, from a polar cut or from charge that passes between its sides, and it wasn't relaxed. Another termination of this face needn't have one. Such a field tilts a slab's levels, and makes its energy depend on its thickness. So its figures are unreliable, and none is given as a value.", "The remaining notes are on the crystal's structure and ground state.", "An estimate puts this formula's other structure higher. It rests on a stored DFT result in the DFT code's r²SCAN, shifted by a fit to the scale of the DFT code's r²SCAN+rVV10. Only the shift depends on a structure that a learned potential relaxed.", "At its size, the gap in r²SCAN+rVV10 is typically 20 to 40% too narrow, by our tests, and can be under half the real one."], "on_the_method": {"known_error": "None applies, since it gives no value."}}, "run_times": {"this_property": ["The learned potential PET-OMat, first guess at the structure, which DFT may not use (6 atoms): 8 s on 4 vCPUs (Intel Xeon).", "The learned potential PET-OMat, screening and relaxations of candidate slabs (at most 128 atoms, 13 faces): 3.0 min on 16 vCPUs (AMD EPYC).", "r²SCAN+rVV10 single point, 3 runs: from 6 s (6 atoms, 243 k-points) to 11 s (12 atoms, 81 k-points, cell with vacuum) on 4 vCPUs (AMD EPYC), summing to 28 s.", "r²SCAN+rVV10 single point with band energies (6 atoms, 225 k-points, bands at 1 k-point): 6 s on 4 vCPUs (AMD EPYC).", "HSE06 single point with band energies (6 atoms, 225 k-points, bands at 1 k-point): 23 s on 16 vCPUs (AMD EPYC).", "HSE06 single point (6 atoms, 225 k-points): 22 s on 16 vCPUs (AMD EPYC).", "Together these used 63 vCPU-minutes.", "These runs were for 2 cuts of its faces together."]}}